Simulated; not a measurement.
{"formula": "ScInGa2", "space_group": "P4/mmm", "property": "Bader charges", "method": {"name": "r²SCAN, with Bader's analysis of the density", "program": "our DFT code", "known_error": "In our tests on over 100 crystals, our DFT code's and VASP's mean charges of an element differed by 0.01 e in the median, and by about 0.3 e at most, in perchlorates, where our DFT code's match a calculation with all the electrons."}, "notes": ["A Bader charge is not an oxidation state: in a salt it's usually smaller, and in an alloy it also counts how the atoms share the space.", "Our own script averages the atoms' charges, and gives any maximum of the density on a bond between two like atoms of a non-metal or metalloid to those atoms.", "Electrons between the atoms, as in an electride, count as an atom's unless the density has a maximum there."], "structure": {"cell": {"a": 4.282, "c": 4.122}, "sites": [["Sc", "1a", 0, 0, 0], ["In", "1c", 0.5, 0.5, 0], ["Ga", "2e", 0, 0.5, 0.5]], "relaxed_in": "r²SCAN", "starting_structure": "a calculated one from the Alexandria database"}, "values": {"mean_charges_e": {"Sc": 1.4, "In": -0.28, "Ga": -0.56}, "mean_basin_volumes_Å3": {"Sc": 11.9, "In": 22.3, "Ga": 20.6}}, "ground_state": {"method": "r²SCAN", "program": "our DFT code", "energy_above_hull_meV_per_atom": 38, "magnetic_order": "none"}, "run_times": {"this_property": ["Our DFT code, r²SCAN single point with Bader charges (4 atoms, 2,662 k-points): 13 s on 4 vCPUs (AMD EPYC)."]}}